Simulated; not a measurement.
{"formula": "MgGa2GeN4", "space_group": "I-42m", "property": "surface energy and band edges", "of": {"face": "(0 0 1)", "terminations": ["2 N, with 2 Ga at 1.10 Å beneath it as cut", "MgGe, with 2 N at 1.11 Å beneath it as cut"]}, "method": {"name": "r²SCAN on a slab", "program": "dft"}, "notes": ["The cut breaks 9.6 Ge–N (1.87 Å) and 9.6 Mg–N (2.06 Å) bonds per nm², for the two new faces together.", "The slab's two sides differ, so its energy and stress are their means, and any pair of numbers is in the order of the terminations.", "The slab is bare and stoichiometric. A learned potential (PET-OMat) chose its cut.", "The remaining notes are on the crystal's structure and ground state.", "The gap in r²SCAN is typically 20 to 30% too narrow, by our tests."], "caution": "Some of these results are doubtful; see the notes after them.", "structure": {"cell": {"a": 4.574, "c": 8.815}, "sites": [["Mg", "2a", 0, 0, 0], ["Ga", "4d", 0, 0.5, 0.25], ["Ge", "2b", 0, 0, 0.5], ["N", "8i", 0.2319, 0.2319, 0.3742]], "relaxed_in": "r²SCAN", "starting_structure": "a calculated one from the Alexandria database", "slab": {"atoms": 40, "thickness_A": 22.0, "surface_cell": {"a": 4.57, "b": 4.57, "gamma": 90.0}}}, "values": {"mean_surface_energy_J_per_m2": null, "ionisation_energy_eV": null, "electron_affinity_eV": null}, "ground_state": {"method": "r²SCAN", "program": "dft", "energy_above_hull_meV_per_atom": 24, "magnetic_order": "none"}, "notes_on_the_results": {"notes": ["As cut, the slab has an electric field inside, from a polar cut or from charge that passes between its sides, and it wasn't relaxed. Another termination of this face needn't have one. Such a field tilts a slab's levels, and makes its energy depend on its thickness. So its figures are unreliable, and none is given as a value."], "on_the_method": {"known_error": "None applies, since it gives no value."}}, "run_times": {"this_property": ["The learned potential PET-OMat, first guess at the structure, which DFT may not use (8 atoms): 7 s on 4 vCPUs (Intel Xeon).", "The learned potential PET-OMat, screening and relaxations of candidate slabs, 3 runs (at most 128 atoms): from 48 s (1 face) to 9.0 min (13 faces) on 16 vCPUs (AMD EPYC), summing to 11 min.", "r²SCAN single point, 4 runs: from 8 s (8 atoms, 128 k-points) to 89 s (48 atoms, 16 k-points, cell with vacuum) on 4 vCPUs (Intel Xeon), summing to 3.2 min.", "r²SCAN relaxation in a fixed cell, 2 runs (9 k-points, cell with vacuum): 33 s (48 atoms, 4 steps) and 67 s (32 atoms, 5 steps) on 4 vCPUs.", "r²SCAN single point with band energies, 2 runs: 6 s (8 atoms, 5×5×5 k-mesh, bands at 1 k-point) and 2.5 min (48 atoms, 16 k-points, bands at 24 k-points, cell with vacuum) on 4 vCPUs (Intel Xeon).", "r²SCAN single point with band energies, 2 runs (cell with vacuum): 42 s (40 atoms, 25 k-points, bands at 28 k-points) and 90 s (80 atoms, 15 k-points, bands at 18 k-points) on 16 vCPUs (Intel Xeon).", "HSE06 single point with band energies (8 atoms, 5×5×5 k-mesh, bands at 1 k-point): 14 s on 16 vCPUs (AMD EPYC).", "r²SCAN single point, 11 runs: from 6 s (8 atoms, 120 k-points) to 2.4 min (8 atoms, 1,920 k-points) on 4 vCPUs, summing to 7.3 min.", "r²SCAN single point, 5 runs (cell with vacuum): from 28 s (48 atoms, 15 k-points) to 3.4 min (40 atoms, 120 k-points) on 16 vCPUs (Intel Xeon), summing to 6.9 min.", "HSE06 single point, 3 runs (cell with vacuum): from 15 s (24 atoms, 9 k-points) to 1.9 min (48 atoms, 6 k-points) on 16 vCPUs (Intel Xeon), summing to 3.7 min.", "r²SCAN relaxation in a fixed cell, 4 runs (cell with vacuum): from 17 s (24 atoms, 16 k-points, 4 steps) to 55 s (80 atoms, 8 k-points, 5 steps) on 16 vCPUs (Intel Xeon), summing to 2.2 min.", "r²SCAN single point with band energies (8 atoms, 75 k-points, bands at 1 k-point): 4 s on 4 vCPUs (Intel Xeon 6975P-C).", "Together these used 8.0 vCPU-hours.", "These runs were for 5 cuts of its faces together."]}}